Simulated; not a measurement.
{"formula": "BaH2", "space_group": "Pnma", "property": "relaxed structure and ground state", "method": {"name": "r²SCAN+D3", "program": "dft", "in_general": "The crystal is relaxed with density functional theory in a plane-wave PAW code, using r²SCAN+D3, with spin. That is r²SCAN, a meta-GGA functional, with the D3(BJ) correction for dispersion forces. DFT starts from a learned potential's guess (PET-MAD or PET-OMat) where that lies near the starting structure, and from the starting structure too where the guess goes far. A few collinear magnetic orders are tried wherever a moment survives, and the relaxation keeps the starting symmetry unless such an order lowers it. All this is at 0 K, for perfectly ordered crystals, without zero-point energy, spin–orbit coupling or a Hubbard U. D3 adds an attraction between pairs of atoms, whose strength goes by their elements and their numbers of neighbours. It is used with Becke–Johnson damping and without its three-body term. D4 has one, but its pair terms differ too, since they depend on charges and have other fitted numbers. In the binding between layers, chains or molecules, that difference outweighed the triples in about half of 38 crystals that we compared. For some elements the pairs' strength can change abruptly with the number of neighbours, which put steps of up to 75 meV per atom in the energies of their measured crystals as we scaled the cells. Such steps turned up with Cr, Mn, Fe, Co, Ni, Ge, Mo, Tc, Ru, Pd, In, Sn, W, Re, Tl and Pb, though seldom with some of them."}, "values": {"volume_Å3_per_atom": 18.17, "density_g_per_cm3": 4.25, "formation_energy_eV_per_atom": -0.668, "band_gap_eV": 3.26, "least_direct_gap_eV": 3.82, "magnetic_order": "none"}, "structure": {"cell": {"a": 6.747, "b": 4.131, "c": 7.821}, "sites": [["Ba", "4c", 0.2397, 0.25, 0.1134], ["H", "4c", 0.3535, 0.25, 0.4292], ["H", "4c", 0.4715, 0.25, 0.818]], "relaxed_in": "r²SCAN+D3", "starting_structure": "a measured one from the Crystallography Open Database", "before_relaxation": {"space_group": "Pnma", "cell": {"a": 6.792, "b": 4.168, "c": 7.858}, "sites": [["Ba", "4c", 0.2397, 0.25, 0.1114], ["H", "4c", 0.354, 0.25, 0.4135], ["H", "4c", 0.457, 0.25, 0.826]]}}, "measured": ["Measured at an unlisted temperature: a = 6.792 Å, b = 4.168 Å and c = 7.858 Å (Zeitschrift für Kristallographie 209, 458, 1994; COD 8103886). The relaxed volume is 2.0% smaller. In the measured cell, the relaxed fractional coordinates put every atom but H within 0.02 Å of its measured place, and every H within 0.13 Å. A measured place of H is often rough, above all where it was found with X-rays, which hardly see H and put it too near the atom that it is bonded to."], "notes_on_the_results": {"notes": ["Relaxed BaH₂: space group Pnma, 12 atoms in the primitive cell, 18.17 Å³ per atom, 4.25 g/cm³", "Neighbours: Ba has 9 H at 2.59 to 2.98 Å. H1 has 4 Ba (1 at 2.59, 2 at 2.60 and 1 at 2.63 Å). H2 has 5 Ba (1 at 2.79, 2 at 2.89 and 2 at 2.98 Å). The shortest Ba–Ba distance is 3.99 Å.", "Formation energy: −0.668 eV per atom, from bcc Ba (space group Im-3m) and H₂ molecules.", "Magnetism: no moments survive from a start with parallel spins.", "Band gap (r²SCAN+D3): 3.26 eV, indirect, from a point near k = (0.3, 0, 0) to a point near k = (0.4, 0.33, 0). The least direct gap is 3.82 eV, at a point near k = (0.4, 0.33, 0). Here k is in the reciprocal axes of the conventional cell."]}, "run_times": {"this_calculation": ["r²SCAN+D3 single point, 2 runs (12 atoms): 11 s (54 k-points, spin-polarised) and 14 s (200 k-points) on 4 vCPUs (Intel Xeon).", "r²SCAN+D3 relaxation (12 atoms, 54 k-points, 5 steps): 10 s on 4 vCPUs (Intel Xeon).", "r²SCAN+D3 single point with band energies (12 atoms, 54 k-points, bands at 85 k-points): 3 s on 16 vCPUs (AMD EPYC).", "r²SCAN+D3 single point with band energies, 2 runs (12 atoms, 54 k-points): 9 s (bands at 16 k-points) and 12 s (bands at 41 k-points) on 4 vCPUs (Intel Xeon).", "s-dftd3, D3 dispersion energies at several volumes (12 atoms): 1 s on 4 vCPUs (AMD EPYC).", "Together these used 4.6 vCPU-minutes."]}}